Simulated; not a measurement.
{"formula": "NdIrGe", "space_group": "Pnma", "property": "optical response and colour of a metal", "method": {"name": "r²SCAN", "program": "our DFT code", "known_error": "In our tests on 21 metals, its reflectance near 633 nm missed the measured one by 4 percentage points in the median, but by 19 to 28 in copper, TiN and AuAl₂, and in an earlier test by 38 in VN."}, "notes": ["The spectrum is that of independent particles, without local fields or spin–orbit coupling. The free electrons' damping isn't calculated, but taken as 0.1 eV. The transitions between bands are smeared by 0.1 eV, and their lifetimes, which would smooth peaks and dips, are left out.", "A reflectance is a flat surface's at normal incidence, and the colour is that of its mirror reflection in daylight. They and ε are means over polarisations. The film is free-standing and has that mean ε, and the sunlight is AM1.5G. The sphere is far smaller than the wavelength, and a value for a range is a mean over photon energy. The dip is the lowest clear local minimum from 390 to 750 nm, and its place is only rough.", "The 4f electrons of Nd are held in the core, so every transition from or to them is missing.", "The lowest plasmon is taken as the first energy at which ε₁ rises through zero with an ε₂ under 2, or under 5 if that zero is sharp. The strongest peak of energy loss can lie far higher. Over 8 eV ε₁ often grazes zero, so the plasmon can be many eV wide, and another zero could have counted. Its energy hasn't been tested against measurement.", "The remaining notes are on the crystal's structure and ground state.", "Nd is calculated as trivalent, with its 4f electrons held in the core, so their moment and levels are left out. Its PAW file is pslibrary's, regenerated with an added f projector that was set by agreement with VASP.", "The ground state's values with spin–orbit coupling are our DFT code's without it, plus the changes that VASP finds in r²SCAN, since our DFT code can't add it with our PAW files that hold 4f electrons in the core."], "caution": "The crystal's structure or ground state is in some doubt; see the notes after the results.", "structure": {"cell": {"a": 7.203, "b": 4.456, "c": 7.498}, "sites": [["Nd", "4c", 0.0164, 0.25, 0.1959], ["Ir", "4c", 0.3036, 0.25, 0.9094], ["Ge", "4c", 0.1779, 0.25, 0.585]], "relaxed_in": "r²SCAN", "starting_structure": "a calculated one from the Materials Project"}, "values": {"unscreened_plasma_energy_of_free_electrons_eV": 3.69, "least_unscreened_plasma_energy_over_polarisations_eV": 3.2, "polarisation_of_plasmon_and_onset": "along b", "lowest_plasmon_eV": 15.8, "interband_onset_eV": null, "reflectance_percent": {"450 nm": 47, "550 nm": 43, "633 nm": 49, "650 nm": 50}, "permittivity_at_633_nm": {"ε1": 0.11, "ε2": 14}, "dip_in_reflectance": {"wavelength_nm": 540, "reflectance_percent": 43}, "interband_ε2": {"0.5 eV": 69, "0.75 eV": 55, "1 eV": 41, "1.25 eV": 29, "1.5 eV": 14, "2 eV": 14, "3 eV": 12, "5 eV": 10}, "colour_CIELAB": {"L*": 73, "a*": 4, "b*": -2, "C*": 5}, "sunlight_absorbed_by_an_opaque_piece_percent": 44, "daylight_through_a_10_nm_film_percent": 32, "width_of_hyperbolic_range_eV": 0.0, "absorption_of_a_small_sphere_in_water_um2_per_um3": {"400 to 700 nm": 17, "700 to 1350 nm": 6.5}, "mean_interband_ε2_from_800_to_2500_nm": 41}, "ground_state": {"method": "r²SCAN", "program": "our DFT code", "energy_above_hull_meV_per_atom": 11, "magnetic_order_without_4f_moments": "none"}, "notes_on_the_results": {"notes": ["The free electrons' plasma energy is 3.69 eV (3.6 along a, 4.2 along b and 3.2 along c). The plasmon is given for light polarised along b, where the crystal conducts best. That polarisation's ε₁ first rises through zero at 2.18 eV, but with an ε₂ of 9.8 that is too damped to count as a plasmon. The lowest zero that is sharp, or has little loss, is the plasmon at 15.80 eV.", "For light polarised along b, the ε₂ of the transitions between bands is already over 1 at 0.3 eV, the lowest energy that is looked at, so no onset is given. A clear window, in which it stays under 1 just above the plasmon, is looked for only where the plasmon lies under 5 eV.", "At 633 nm, by axis, ε is 1.5 + 16i along a, −3.7 + 11i along b and 2.6 + 16i along c. Depending on the polarisation, it reflects 49% along a, 52% along b and 47% along c, a contrast of 5 points.", "The absorption of a small sphere of it in water has no strong, clear peak between 0.5 and 5 eV, but rises to 44 μm² per μm³ by 5 eV. The sphere's plasmon needs ε₁ near −3.5 and a small ε₂.", "From 6.01 eV to 6.73 eV, ε₁ is negative for one polarisation and positive for another, and that is the widest of several such stretches. But to count as hyperbolic it has to be larger in size than ε₂ in both, and no such range is 0.05 eV wide. Within that stretch it comes nearest at 6.32 eV, where ε is −0.07 + 6.9i along a, 1.0 + 8.5i along b and −0.94 + 6.8i along c.", "The remaining notes are on the crystal's structure and ground state.", "Learned potentials relaxed some other structures of this formula and put them higher, and DFT didn't calculate them, so one may still be lower."]}, "run_times": {"this_property": ["Our DFT code, r²SCAN single point with independent-particle optics (12 atoms, 240 k-points, 110 empty bands): 43 min on 4 vCPUs (AMD EPYC)."]}}